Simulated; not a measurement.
{"formula": "LaSn2Te4", "space_group": "Cmcm", "property": "electric field gradients and quadrupole couplings", "method": {"name": "r²SCAN+rVV10", "program": "dft", "known_error": "In our tests on 74 crystals, 83 quadrupole couplings of various elements lay typically 10% from the measured ones, and within 25% four times in five, though small ones can be far off."}, "notes": ["The gradients are for atoms at rest. Vzz is the tensor's principal value of largest size. A coupling is the size of eQVzz/h, for the isotope's tabulated quadrupole moment Q (Stone, IAEA, INDC(NDS)-0833, 2021). A site's number counts its element's sites in the structure's order.", "Spin–orbit coupling is left out, which can move the gradients at and beside Sn and Te. In our tests it moved some heavy elements' by next to nothing, and Bi's in Bi₂Se₃ by over half."], "caution": "Some of these results are doubtful; see the notes after them.", "structure": {"cell": {"a": 4.38, "b": 14.453, "c": 14.675}, "sites": [["La", "4c", 0, 0.1044, 0.25], ["Sn", "8f", 0, 0.3649, 0.0603], ["Te", "4a", 0, 0, 0], ["Te", "4c", 0, 0.4446, 0.25], ["Te", "8f", 0, 0.2777, 0.6265]], "relaxed_in": "r²SCAN+rVV10", "starting_structure": "a calculated one from the Alexandria database"}, "values": {"sites": {"La": {"Vzz_1e21_V_per_m2": 10.5, "asymmetry": 0.51, "Vzz_axis": "along c", "isotope": "139La", "quadrupole_coupling_size_MHz": 52.2, "highest_NQR_line_MHz": 10.9}, "Sn": {"Vzz_1e21_V_per_m2": -8.25, "asymmetry": 0.2}, "Te1": {"Vzz_1e21_V_per_m2": -31.2, "asymmetry": 0.07}, "Te2": {"Vzz_1e21_V_per_m2": 33.7, "asymmetry": 0.46}, "Te3": {"Vzz_1e21_V_per_m2": 10.0, "asymmetry": 0.25}}}, "ground_state": {"method": "r²SCAN+rVV10", "program": "dft", "energy_above_hull_meV_per_atom": 93, "magnetic_order": "none"}, "notes_on_the_results": {"notes": ["At Sn, Te1, Te2 and Te3, a coarser mesh of k-points may change the gradient by up to a quarter, or by 0.04 × 10²¹ V/m² where it is small."]}, "run_times": {"this_property": ["r²SCAN+rVV10 single point with electric field gradients, 2 runs (14 atoms): 21 s (192 k-points) and 43 s (450 k-points) on 16 vCPUs (Intel Xeon)."]}}